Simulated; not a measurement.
{"film": "amorphous Ga–Zn oxide (Ga:Zn = 1:1)", "defect": "one added H", "method": "Plane-wave PAW DFT in VASP 6.6.1, with the potentials In_d, Ga_d_GW, Zn, O and H, at 450 eV, in a periodic amorphous cell of about 72 metal atoms, made self-consistent at the one k-point (¼, ¼, ¼). Each run begins with a rough one in PBEsol, which in a charged cell gives a BRMIX warning, as it starts from neutral atoms. Every run is a single point at a structure that r²SCAN relaxed in our DFT code, in a cell that a learned potential had quenched. A defect's structure is a minimum from a search about one site. It needn't be the lowest there, nor its charge the stable one. The cell has one defect for about 100 O, and a uniform background cancels any charge. Its O are matched to the perfect film's by the least movement, which also names any vacant site, and a distance from the defect is from the nearest of that site and its H. r²SCAN and LAK are meta-GGAs, and HSE06 is a screened hybrid. A shift is a core electron's binding energy, as XPS sees it, less its element's mean in the perfect cell. An initial-state shift has no hole, and is that of the depth of r²SCAN's 1s level, for the metals too. A shift with the hole comes from the cost in total energy of taking an electron from one atom's O 1s, In 3d, Ga 2p or Zn 2p shell and out of the cell, while the valence electrons relax, without spin, and the atoms and the other core electrons are held. That cost less the 1s level's depth is set against its mean over eight O, or two atoms of that metal, drawn at random from the perfect cell, and the difference is added to the initial-state shift. A defect's cell is aligned with the perfect one on the levels of the half of the atoms that lie furthest from the defect. The atoms described are any hydroxyl's O, the nearest metal to any H on metal and, where electrons are trapped, the nearby metal or pair of metals whose spheres gain most s electrons in r²SCAN. Beside an H, those must also match the metals that hold the electrons in our DFT code. If that leaves no O or no metal, the most changed one is added, which is that within 4 Å whose 1s level the defect moves most, up or down. In, Ga and Zn count as bonded to O within 2.65, 2.35 and 2.5 Å, and to H within 2.45, 2.2 and 2.25, and H to O within 1.3.", "film's_making": "The film is modelled by 8 cubic, periodic and stoichiometric cells of 162 atoms, with no surface and no hydrogen of their own. A learned potential cooled each from a melt, at 10 K/ps from 1,900 to 700 K, at no pressure. r²SCAN relaxed the cells to zero pressure, though a cube keeps a shear stress of about 1 GPa, and aged them: it put a vacancy (neutral, and +2) or a proton at each O, or a hydride beside each metal atom, relaxed, undid that and relaxed again, and kept any form that was over 0.04 eV lower with no O–O or metal–metal bond. A wider search can still find lower ones. A sputtered or ALD film isn't made so, and its structure may differ.", "known_errors": "An initial-state shift can have the wrong sign beside a defect: in our first 450 or so defects, r²SCAN's hole added 0.4 to 1.0 eV at a hydroxyl, and took 0.3 to 1.0 eV from a metal with trapped electrons, 0.2 ± 0.1 from a hydride's metal and 0.1 ± 0.2 from an O beside a vacancy. Beside a charged defect that was alone, with no free carriers, the shifts would be roughly 0.2 eV higher for each positive charge and lower for each negative one, which can be 100% of them, and that isn't added. The few drawn atoms leave the zero of the shifts with a hole unsure by about 0.04 eV, or 8% of a shift of 0.5 eV. In five defects' cells, a cutoff of 600 eV or four k-points moved r²SCAN's shifts by at most 0.01 eV, or 2% of their mean size. Between gases, such shifts were within about 5% of those of PySCF with all electrons, though each metal had only two or three gases. No larger cell was tried, and no second code has repeated a film.", "lab_check": "Against hydroxyls' measured O 1s shifts in eight crystalline hydroxides and oxyhydroxides, r²SCAN's were 14% (0.16 eV) off on average, mostly too small, which passes our bar of 25%. LAK's and HSE06's were 12% off. In amorphous InGaZnO₄, ZnGa₂O₄ and ZnAl₂O₄, seven separations of O 1s from a metal's line, less the same in that metal's own oxide, were 92% (0.23 eV) off in r²SCAN, which misses that bar, though the sources themselves scatter by 0.1 to 0.3 eV. The shifts of metal–metal bonds in GaSe and InSe had the right sign and were 33% too small, but are too few for a test. No shift at a vacancy or a hydride was checked.", "series": "XPS shifts: added H atoms in amorphous Ga–Zn oxide (Ga:Zn = 1:1)", "cell": {"name": "cell 4, site 72", "atoms_with_no_defect": "Ga36 Zn36 O90", "side_Å": 12.64, "film's_density_g/cm³": 5.17}, "charge": "+1", "hydrogen_is": "a hydroxyl", "atoms_within_4_Å_of_the_defect_or_described_below,_by_their_numbers_in_this_cell,_xyz_in_Å": "H 162: 0.00 0.00 0.00; O 149: 0.41 0.38 -0.81; O 113: -0.10 -0.46 1.77; Ga 16: 1.49 -1.30 1.44; Zn 70: -0.64 1.91 -1.49; Ga 32: 1.24 -0.57 -2.16; O 77: -1.73 2.12 0.13; O 139: 2.77 -0.01 1.02; Zn 62: 2.04 1.79 1.42; Zn 52: -0.69 1.14 2.80; O 137: 1.23 -2.84 0.49; O 82: 0.46 -2.22 -2.22; O 99: 0.87 3.16 0.68; Zn 45: -1.18 -1.89 2.70; O 100: 0.49 0.34 -3.62; O 160: 3.05 -0.49 -2.15; O 90: -2.04 1.53 -2.79; Zn 64: -3.49 1.41 0.39; Ga 34: -0.96 3.57 0.89; Zn 59: -3.09 -1.37 -1.83; O 131: 0.92 3.01 -2.26; Ga 20: 0.94 -3.60 -1.14; O 81: -2.95 -1.36 2.23; O 86: 1.12 2.01 3.23", "about_this_form": ["The film doesn't go back once this defect is undone, so its changes include a lasting rearrangement."], "atoms": [{"line": "O 1s of atom 149", "is": "a hydroxyl's O", "neighbours_(and_how_many_O_each_metal_has)": "Ga at 1.85 Å (4 O), Zn at 1.97 Å (4 O); H at 0.984 Å", "from_the_defect_Å": 0.98, "in_the_perfect_film": "Ga at 1.83 Å (4 O), Ga at 1.86 Å (4 O), Zn at 1.94 Å (4 O)", "moved_from_there_Å": 0.25, "initial-state_shift_in_r²SCAN_eV": 0.51, "of_which_the_change_from_the_perfect_film_eV": 0.69, "shift_with_the_hole_eV": {"r²SCAN": 1.21, "LAK": 1.34, "HSE06": 1.24}}, {"line": "Ga 2p of atom 32", "is": "the most changed metal within 4 Å", "neighbours": "O at 1.81, 1.83, 1.85 and 1.87 Å; nearest metal Zn at 3.17 Å", "from_the_defect_Å": 2.56, "in_the_perfect_film": "O at 1.82, 1.83, 1.84 and 1.86 Å; nearest metal Ga at 3.01 Å", "moved_from_there_Å": 0.17, "initial-state_shift_in_r²SCAN_eV": 0.1, "of_which_the_change_from_the_perfect_film_eV": 0.3, "shift_with_the_hole_eV": {"r²SCAN": 0.22, "LAK": 0.21, "HSE06": 0.22}}], "other_atoms_within_4_Å": {"columns": "the atom (and its neighbours), its distance from the defect in Å, its initial-state shift in r²SCAN, and the change in that from the perfect film, in eV", "rows": ["O 113 (GaZn2) 1.83 -0.16 0.40", "Ga 16 (4 O) 2.45 -0.32 0.09", "Zn 70 (4 O) 2.50 0.10 0.08", "O 77 (GaZn2) 2.74 -0.32 0.01", "O 139 (GaZn3) 2.95 0.47 0.05", "Zn 62 (4 O) 3.06 0.67 0.24", "Zn 52 (4 O) 3.10 0.46 0.16", "O 137 (Ga2Zn) 3.13 -0.22 0.10", "O 82 (Ga2Zn) 3.18 0.20 0.28", "O 99 (Ga2Zn) 3.35 0.16 -0.01", "Zn 45 (4 O) 3.50 -0.20 0.13", "O 100 (Ga2Zn) 3.67 0.43 0.11", "O 160 (GaZn2) 3.76 0.07 0.09", "O 90 (Ga2Zn) 3.78 0.12 0.04", "Zn 64 (4 O) 3.78 -0.41 -0.01", "Ga 34 (4 O) 3.81 -0.14 -0.04", "Zn 59 (4 O) 3.85 0.97 -0.09", "O 131 (Ga2Zn2) 3.87 0.49 0.01", "Ga 20 (4 O) 3.89 0.06 0.09", "O 81 (Ga2Zn) 3.93 -0.27 -0.02", "O 86 (Ga2Zn2) 3.97 0.83 0.12"]}, "initial-state_shifts_in_r²SCAN_of_the_cell's_89_O_other_than_a_hydroxyl's": {"mean_change_from_the_perfect_film_of_the_12_within_4_Å_eV": 0.1, "greatest_eV": {"here": 1.07, "at_the_same_sites_in_the_perfect_film": 1.13}, "number_over_+0.8_eV": {"here": 5, "at_the_same_sites_in_the_perfect_film": 2}}, "rough_addition_to_the_shifts_beside_the_defect_if_it_were_alone,_with_no_background_or_free_carriers,_as_a_point_charge_in_the_film's_calculated_static_permittivity_eV": 0.25, "mean_seconds_for_one_hole_on_16_vCPUs,_with_the_last_two_starting_from_r²SCAN's_orbitals": {"the start in PBEsol": 224, "r²SCAN": 304, "LAK": 342, "HSE06": 2753}, "run_times": ["r²SCAN ground state, with core levels and field gradients, in VASP, 2 runs (162 to 163 atoms): 352 to 451 s each on 16 vCPUs (AMD EPYC).", "single points with a core hole in r²SCAN, then LAK, then HSE06, in VASP, 2 runs (163 atoms): 3,148 to 4,102 s each on 16 vCPUs (AMD EPYC, Intel Xeon).", "LAK ground state, with core levels and field gradients, in VASP (163 atoms): 383 s on 16 vCPUs (AMD EPYC).", "HSE06 ground state, with core levels and field gradients, in VASP (163 atoms): 2,902 s on 16 vCPUs (Intel Xeon)."]}